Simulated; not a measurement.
{"formula": "Ca2CrNbO6", "space_group": "P2_1/c", "property": "core-level shift in X-ray photoemission", "of": {"line": "O 1s", "reference": "IrO₂, in space group 136"}, "method": {"name": "r²SCAN without a U or spin–orbit coupling, with a core electron taken out of one atom in a supercell of 80 atoms, and the valence electrons relaxed (ΔSCF). Our own script subtracts the reference crystal's result", "program": "VASP 6.6.1, with our DFT code and pydefect 0.10.1 for a charged supercell's images", "known_error": "Our only tests on magnets were ten lines of Fe, Co, Ni, NiO, Co₃Sn₂S₂, CuBi₂O₄ and VN (to which r²SCAN gives moments), of which divalent Cu's lay 1.5 eV below the measured one, and the others from 0.7 below to 0.4 above, while in ionic oxides without moments most lines were about 1 eV too high."}, "notes": ["The spins were started in the crystal's antiferromagnetic order, but without its U. The reference, IrO₂, is calculated with no moments allowed, so any shift includes what the moments themselves do.", "The hole leaves the supercell charged. The screening part includes a correction of +0.38 eV for its periodic images, with the electrons' permittivity of 5.6 to 5.7 that our DFT code gives in PBEsol+U.", "Counted from the valence band's top, as the known error's measurements of such crystals are too, a shift tells as much of that top as of the atom's charge. Counted from the Fermi level, as most spectra are, the line would lie higher by up to that top's real distance from the conduction band. The top is r²SCAN's, whose error differs between kinds of state, so a small shift between two crystals with unlike tops may be the functional's.", "The sites of O are numbered as the structure lists them, and a value without a site is the mean over its atoms.", "A positive shift is a higher binding energy than the reference's. The initial-state part is from the level's depth in the ground state, and the screening part is positive where the hole is screened less well than in the reference. Satellites, vibrations and surfaces are left out.", "The level's depth is from the crystal's own cell, and the screening part from two runs of the supercell with the same settings, with the hole and without. There the hole's atom is a species of its own, and the others may have softer PAW files.", "The reference was calculated at its measured structure.", "The remaining notes are on the crystal's structure and ground state.", "In our tests on oxides, the gap in r²SCAN with a U missed measured ones by 0.5 eV on average, and was about as often too wide as too narrow.", "r²SCAN+U can choose the wrong magnetic order, or give one to a crystal that really has none."], "structure": {"cell": {"a": 5.403, "b": 5.518, "c": 9.39, "beta": 124.93}, "sites": [["Ca", "4e", 0.2382, 0.0462, 0.7486], ["Cr", "2a", 0, 0, 0], ["Nb", "2d", 0.5, 0, 0.5], ["O", "4e", 0.1634, 0.2069, 0.4573], ["O", "4e", 0.2494, 0.7084, 0.4551], ["O", "4e", 0.3339, 0.0234, 0.25]], "relaxed_in": "r²SCAN+U (U = 1 eV on Cr)", "starting_structure": "a calculated one from the Open Quantum Materials Database"}, "values": {"binding_energy_from_the_valence_band_top_eV": 529.03, "binding_energy_shift_eV": -0.97, "initial_state_part_eV": -2.22, "screening_part_eV": 1.25, "binding_energy_from_the_valence_band_top_by_site_eV": {"O1": 529.04, "O2": 529.03, "O3": 529.03}, "binding_energy_shift_by_site_eV": {"O1": -0.96, "O2": -0.97, "O3": -0.97}, "initial_state_part_by_site_eV": {"O1": -2.21, "O2": -2.22, "O3": -2.23}, "screening_part_by_site_eV": {"O1": 1.25, "O2": 1.25, "O3": 1.26}, "counted_from": "the valence band's top", "reference_counted_from": "the Fermi level"}, "ground_state": {"method": "r²SCAN+U", "program": "our DFT code", "energy_above_hull_meV_per_atom": 0, "magnetic_order": "antiferromagnetic"}, "run_times": {"this_property": ["Our DFT code, PBEsol+U DFPT permittivity and Born charges with their ground state (20 atoms, 90 k-points, further k-points of its own for the field's response, spin-polarised): 1.9 min on 16 vCPUs (AMD EPYC).", "pydefect, image-charge correction: 2 s on 4 vCPUs (AMD EPYC).", "Its runs, timed or not, include those on its reference."]}}